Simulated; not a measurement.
{"guest": "Sb", "face": "RuAl(100)", "about": "Sb in place of Al, from the face inwards. That bears on whether it gathers at the face of a growing film of RuAl, or is buried in it. The face was cut from the crystal with a = 2.99 Å, with Al outermost.", "method": "Plane-wave PAW DFT in VASP 6.6.1, with its usual datasets at 450 eV. rev-vdW-DF2 made the structures, from the proposals of the learned potential PET-MAD. RPBE, BEEF-vdW and r²SCAN+rVV10 are single points on those, with all lengths scaled to each one's own lattice. The face is an ideal one, in a small cell with no other defect, and energies are electronic unless they say otherwise. The slab is Al40Ru32, 11.8 Å thick with its lowest 24 atoms held, in a cell of 0.72 nm² by 25.5 Å. Its k-mesh is 3×3 for structures and 4×4 shifted for energies, which are extrapolated from a Gaussian smearing of 0.2 eV, and have a dipole correction. The slab's runs have no spin, and each state was tested for a magnet from one start in rev-vdW-DF2. Against rev-vdW-DF2's, lengths are +1.0% in RPBE, +0.6% in BEEF-vdW, -0.4% in r²SCAN+rVV10. The guest is counted from SbH3 less 3/2 H2, in the gas, and the atom that it replaces from solid Al, which needn't be in equilibrium with this compound.", "search": "One Al atom was replaced in each of 3 of its planes. At each site, PET-MAD relaxed 32 starts up to 1.5 Å off the site, and DFT the lowest one or two that stayed within 2.4 Å of it and left the other atoms on theirs. Any structure in which whole planes of the film had slid was set aside, even if lower, since these values are for the unfaulted film. The guest may be lower between the atoms, on top of the face, or where a neighbour has filled the site, none of which is sought here, and nor is any barrier.", "known_errors": ["Our check against measurements, mostly quoted ones, had only lone atoms in pure metals, with no halogen and only two on a lattice site. It added the interstitials' zero-point energies. For the deepest H's energy against the enthalpy of solution in the bulk, in 14 cases (H), rev-vdW-DF2 was off by a mean 0.11 eV (24% of their mean size), and by 21% in the changes between them, which met our mark. The first figure is 42% in RPBE, 52% in BEEF-vdW and 23% in r²SCAN+rVV10. For the face's state against the deepest, beside the enthalpy of segregation, in 15 cases (C, S, Si and H), rev-vdW-DF2 was off by a mean 0.29 eV (23% of their mean size), and by 56% in the changes between them, which missed our mark. The first figure is 25% in RPBE, 25% in BEEF-vdW and 30% in r²SCAN+rVV10. Those on a lattice site were off by 0.70 eV (50%) and 0.75 eV (79%), against measurements that we had marked beforehand as weak.", "In random samples, the differences between a case's states and tops moved by a mean 0.01 eV (1% of their mean size) and at most 0.10 eV, in 174 cases, with two more k-points each way in rev-vdW-DF2. Lone atoms' formation energies then moved by a mean 0.01 eV (1% of their mean size) and at most 0.14 eV, in 171 cases. The Bader charges' grid wasn't tested.", "Our DFT code, a second code with its own datasets, differed on the energies between states and tops by a mean 0.02 eV (1% of their mean size) and at most 0.14 eV, in 122 cases, and in r²SCAN+rVV10 by a mean 0.02 eV (1% of their mean size) and at most 0.15 eV, in 122 cases. It didn't repeat the formation energies.", "On lattice sites, a larger slab moved those differences in rev-vdW-DF2 by a mean 0.11 eV (13% of their mean size) and at most 0.53 eV, in 18 cases, and the formation energies by a mean 0.09 eV (5% of their mean size) and at most 0.59 eV, in 20 cases.", "Between the atoms, a larger slab moved those differences in rev-vdW-DF2 by a mean 0.08 eV (4% of their mean size) and at most 0.37 eV, in 9 cases, and the formation energies by a mean 0.05 eV (4% of their mean size) and at most 0.20 eV, in 9 cases.", "With three times the starts, on the same potential, 1 of 119 states and 1 of 15 tops were new or over 0.05 eV lower."], "sites": [{"site_under_the_outermost_atoms_Å": 0.0, "the_guest_lies": "in the site", "formation_energy_eV": {"rev-vdW-DF2": -1.38, "RPBE": -0.97, "BEEF-vdW": -1.34, "r²SCAN+rVV10": -1.29, "range": "0.41 eV, 33% of their mean size", "signs": "agree"}, "energy_over_that_at_5.8_Å_eV": {"rev-vdW-DF2": -1.0, "RPBE": -1.05, "BEEF-vdW": -1.06, "r²SCAN+rVV10": -0.89, "range": "0.17 eV, 17% of their mean size", "signs": "agree"}, "in_rev-vdW-DF2": {"move_off_the_site_Å": 0.64, "height_over_the_clean_face's_outermost_atoms_Å": 0.64, "nearest_neighbours_Å": {"Ru": [2.78, 2.78, 2.78, 2.78], "Al": [3.1, 3.11, 3.11, 3.11]}, "bader_charge_e": 0.01, "largest_move_of_a_film_atom_Å": 0.06, "it_and_its_neighbours_Å": "Sb 0.00 0.00 0.64; Ru 2.07 0.00 -1.21; Ru -2.08 0.00 -1.21; Ru 0.00 2.07 -1.21; Ru 0.00 -2.07 -1.21; Al 2.15 -2.15 -0.01; Al 2.15 2.15 -0.01; Al -2.15 -2.15 -0.01; Al -2.15 2.15 -0.01"}}, {"site_under_the_outermost_atoms_Å": 2.8, "the_guest_lies": "in the site", "formation_energy_eV": {"rev-vdW-DF2": -0.16, "RPBE": 0.3, "BEEF-vdW": -0.04, "r²SCAN+rVV10": -0.13, "range": "0.46 eV, 292% of their mean size", "signs": "differ"}, "energy_over_that_at_5.8_Å_eV": {"rev-vdW-DF2": 0.22, "RPBE": 0.22, "BEEF-vdW": 0.23, "r²SCAN+rVV10": 0.26, "range": "0.04 eV, 17% of their mean size", "signs": "agree"}, "in_rev-vdW-DF2": {"move_off_the_site_Å": 0.02, "height_over_the_clean_face's_outermost_atoms_Å": -2.79, "nearest_neighbours_Å": {"Ru": [2.61, 2.61, 2.61, 2.61, 2.65, 2.65, 2.65, 2.65], "Al": [2.94, 3.05, 3.05, 3.05, 3.06, 3.06]}, "bader_charge_e": 0.46, "largest_move_of_a_film_atom_Å": 0.15, "it_and_its_neighbours_Å": "Sb 0.00 0.00 -2.79; Ru -2.14 0.00 -4.29; Ru 0.00 2.14 -4.29; Ru 2.14 0.00 -4.29; Ru 0.00 -2.14 -4.29; Ru 0.00 -2.11 -1.19; Ru 2.11 0.00 -1.19; Ru -2.11 0.00 -1.19; Ru 0.00 2.11 -1.19; Al 0.00 0.00 0.15; Al 0.00 0.00 -5.84; Al -2.16 2.16 -2.79; Al -2.16 -2.16 -2.79; Al 2.16 2.16 -2.79; Al 2.16 -2.16 -2.79"}}, {"site_under_the_outermost_atoms_Å": 5.8, "the_guest_lies": "in the site", "formation_energy_eV": {"rev-vdW-DF2": -0.38, "RPBE": 0.08, "BEEF-vdW": -0.27, "r²SCAN+rVV10": -0.4, "range": "0.48 eV, 170% of their mean size", "signs": "differ"}, "in_rev-vdW-DF2": {"move_off_the_site_Å": 0.04, "height_over_the_clean_face's_outermost_atoms_Å": -5.76, "nearest_neighbours_Å": {"Ru": [2.62, 2.62, 2.62, 2.62, 2.62, 2.62, 2.62, 2.62], "Al": [3.02, 3.04, 3.05, 3.05, 3.05, 3.05]}, "bader_charge_e": 0.49, "largest_move_of_a_film_atom_Å": 0.1, "it_and_its_neighbours_Å": "Sb 0.00 0.00 -5.76; Ru -2.13 0.00 -4.24; Ru 0.00 -2.13 -4.24; Ru 0.00 2.13 -4.24; Ru 2.13 0.00 -4.24; Ru 0.00 2.14 -7.27; Ru -2.14 0.00 -7.27; Ru 2.14 0.00 -7.27; Ru 0.00 -2.14 -7.27; Al 0.00 0.00 -8.78; Al 0.00 0.00 -2.71; Al 2.16 2.16 -5.76; Al -2.16 -2.16 -5.76; Al 2.16 -2.16 -5.76; Al -2.16 2.16 -5.76"}}], "run_times": ["rev-vdW-DF2 single points on a crystal at several volumes in VASP, 2 runs (1 to 2 atoms): 364 to 379 s each on 16 vCPUs (AMD EPYC).", "RPBE single points on a crystal at several volumes in VASP, 2 runs (1 to 2 atoms): 19 to 29 s each on 16 vCPUs (AMD EPYC).", "BEEF-vdW single points on a crystal at several volumes in VASP, 2 runs (1 to 2 atoms): 347 to 378 s each on 16 vCPUs (AMD EPYC).", "r²SCAN+rVV10 single points on a crystal at several volumes in VASP, 2 runs (1 to 2 atoms): 96 to 100 s each on 16 vCPUs (AMD EPYC).", "a search with the learned potential PET-MAD, 4 runs (72 atoms): 29 to 64 s each on 16 vCPUs (AMD EPYC, Intel Xeon).", "rev-vdW-DF2 relaxation of a slab in VASP, with the learned potential PET-MAD choosing the steps, 5 runs (72 atoms): 896 to 1,344 s each on 16 vCPUs (AMD EPYC, Intel Xeon).", "rev-vdW-DF2 single point on a slab in VASP, with Bader's charges by critic2, 4 runs (72 atoms): 656 to 736 s each on 16 vCPUs (AMD EPYC, Intel Xeon).", "RPBE, BEEF-vdW and r²SCAN+rVV10 single points on a slab in VASP, 4 runs (72 atoms): 2,101 to 4,171 s each on 16 vCPUs (AMD EPYC, Intel Xeon).", "rev-vdW-DF2 test for spin in VASP, 4 runs (72 atoms): 1,647 to 8,205 s each on 16 vCPUs (AMD EPYC, Intel Xeon).", "rev-vdW-DF2 relaxation of a molecule, and its single points in four functionals, in VASP, 2 runs (2 to 4 atoms): 132 to 213 s each on 16 vCPUs (AMD EPYC)."]}